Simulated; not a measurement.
{"formula": "Sm2Ti2O7", "space_group": "Fd-3m", "property": "band gap under pressure", "method": {"name": "r²SCAN, from cells of slightly less and more volume with the shape and atoms relaxed, at 0 K", "program": "our DFT code", "known_error": "In our tests of r²SCAN on nine mostly stiff crystals without moments, the gap's dE/d ln V was on average 1.0 eV from the measured one and its dE/dP 7 meV per GPa, though a soft crystal's error per GPa can be many times that; none of those tests used our PAW files with 4f in the core."}, "notes": ["With 4f held in the core, the band edges are those of the other electrons, and the real crystal may have a 4f level between them.", "The remaining notes are on the crystal's structure and ground state.", "A real form can lie above another if it is made at high pressure or temperature. DFT can also misrank two forms, as r²SCAN puts rutile above anatase, and hcp Co above bcc.", "Sm is calculated as trivalent, with its 4f electrons held in the core, so their moment and levels are left out. Its PAW file is pslibrary's, regenerated with an added f projector that was set by agreement with VASP.", "Sm's empty 4f level may really lie below the conduction band, and narrow the gap.", "The gap in r²SCAN is usually too narrow, unless a real 4f level lies inside it."], "values": {"gap_slope_with_pressure_meV_per_GPa": 14.8, "gap_slope_with_log_volume_eV": -3.01, "least_direct_gap_slope_with_log_volume_eV": -2.46, "hydrostatic_bulk_modulus_GPa": 202}, "measured": ["Measured: bulk modulus 185.4 GPa (pyrochlore, single crystal, single-crystal high-pressure XRD)."], "structure": {"origin_choice": 2, "cell": {"a": 10.231}, "sites": [["Sm", "16c", 0, 0, 0], ["Ti", "16d", 0.5, 0.5, 0.5], ["O", "8a", 0.125, 0.125, 0.125], ["O", "48f", 0.4235, 0.125, 0.125]], "relaxed_in": "r²SCAN", "starting_structure": "a calculated one from the Materials Project"}, "ground_state": {"method": "r²SCAN", "program": "our DFT code", "energy_above_hull_meV_per_atom": 28, "band_gap_eV": 3.29, "magnetic_order_without_4f_moments": "none"}, "notes_on_the_results": {"notes": ["With 2% less and more volume (steps of 0.02 in ln V), and the shape and atoms relaxed, the pressure changes by +4.22 and −3.88 GPa, which is a bulk modulus of 202 GPa.", "The r²SCAN gap changes by +59 meV when squeezed and by −62 meV when stretched, so dE/d ln V is −3.01 eV and dE/dP is 14.8 meV per GPa.", "The least direct gap changes by +49 meV when squeezed and by −50 meV when stretched, so its dE/d ln V is −2.46 eV and its dE/dP is 12.2 meV per GPa.", "The remaining notes are on the crystal's structure and ground state.", "The crystal lies 28 meV per atom above another structure of this formula, one built by analogy with a form of Tm₂Ti₂O₇, in space group P2_1."]}, "run_times": {"this_property": ["Our DFT code, r²SCAN relaxation in a fixed cell, 3 runs (22 atoms, 5×5×5 k-mesh): from 6 s (1 step) to 10 s (3 steps) on 16 vCPUs (AMD EPYC), summing to 26 s.", "Our DFT code, r²SCAN single point with band energies, 3 runs (22 atoms, 4×4×4 k-mesh, bands at 8 k-points): 11 s each on 4 vCPUs (AMD EPYC), summing to 33 s.", "Together these used 9.1 vCPU-minutes."]}}